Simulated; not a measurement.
{"material": "ZrO2 with Y on 6.25% of the cation sites and compensating vacancies on 1.56% of the O sites, as a (001) film at -1% biaxial strain", "series": ["Fluorite oxides with 2 Y on cation sites and 1 anion vacancy, in a cell of 32 formula units, as a (001) film at -1% strain: the host changes", "ZrO2 with 2 X on cation sites and 1 anion vacancy, in a cell of 32 formula units, as a (001) film at -1% strain: the element X changes", "ZrO2 with 2 Y on cation sites and 1 anion vacancy, in a cell of 32 formula units, as a (001) film: the strain changes"], "method": "Plane-wave PAW DFT in our DFT code, with static nuclei, in a neutral periodic cell of 32 formula units, Zr30Y2O63. Structures were searched with the learned potential PET-MAD, which also proposed the steps, and relaxed on r²SCAN+rVV10's forces at the k-point (¼, ¼, ¼). Values in r²SCAN, PBEsol and LDA are each relaxed again in that functional, on its own lattice, and HSE06's are single points on the r²SCAN+rVV10 structures. Energies, gaps and charges are taken on four k-points that include Γ, after a search for lower electronic states, which also tries spin in the main method, and in the others if the gap is narrow. A gap is between the last filled and the first empty level there, a defect's included. The smooth cutoff is centred at 570 eV, or 510 eV in HSE06. The film is a bulk cell with no surfaces, whose plane is held at this strain from the same composition's stress-free polar phase (positive is tensile). It can stretch and shear out of that plane. The polar phase's long axis is a, its polar and spacer layers alternate along b, and its polar axis is c. Space groups are those of the pure oxides. The starting state was tested for a plateau by relaxing its atoms further, towards 0.001 eV/Å, and then its cell if they moved, and any fall of over 0.5 meV per formula unit was kept. The reversed states and any minimum on a route weren't tested so. The cations are in one fixed quasi-random arrangement. Coordinations are Hoppe's effective ones, with their weighted bond lengths. The dopants' and vacancies' sites aren't searched again in the reversed state, so it can differ in energy. Uniform reversal is a climbing elastic band on which the rows of anions along c are held in step, as is the ions' net shift along a and b. The atoms are otherwise free. A barrier is its top over the starting state. That top wasn't tested for a second unstable direction, so a lower way may lie beside it. The polarisation is half the charge that a reversal moves along c, by Berry phases. Those phases, and the images' and the reversed state's energies, are at (¼, ¼, ¼). The steepest slope is the field along c at which the band's own path would run downhill throughout. Nothing is relaxed in a field, so it only estimates the intrinsic coercive field. Real films switch by nuclei and moving walls, at lower fields. The free path holds no atoms, and its barrier depends on the cell's size. It was searched with PET-MAD, on which its way between the saddles rests. The other methods have only the saddle that is highest in the main one.", "known_errors": ["The checks against measurements give mean differences, for r²SCAN+rVV10 unless another method is named. Our marks were set beforehand. A value's is in brackets, and changes between compositions or stresses have to be within 50% of their size, with 80% going the right way.", "The polarisation by the tetragonal route, against spontaneous ones inferred from Y-doped HfO2 films: 12% off on 3 values (mark 20%). This met our marks.", "That polarisation, against √3 times the remanent one of (111) HfO2 films with Ce, Y or Zr: 2.1 times as large on 5 values (mark 20%); the changes are 46% off; 2 of 2 go the right way. This missed our marks. A remanent value counts only the part of a film that is polar and switches.", "The steepest slope of a uniform reversal's energy against its polarisation, on the route where it's least, against the coercive fields along c of (111) HfO2 films with Ce, Y or Zr: 7.7 times as large on 5 values (mark 50%). This missed our marks. Films switch by nuclei and moving walls.", "Barriers have no measured values. Other dopants weren't checked, nor the effects of vacancies or strain.", "VASP's r²SCAN+rVV10 differs by 4% on 22 barriers (of 74 meV per formula unit on average).", "In undoped crystals, on 24 barriers (of 106 meV per formula unit on average), the differences from the RPA are 5% for r²SCAN+rVV10, 7% for r²SCAN, 5% for PBEsol, 9% for LDA and 12% for HSE06.", "The free path is searched twice, the second time harder, and the lower sound one is kept. ", "Our DFT code warns that the Berry phases' mesh is coarse, but 2×2×4 k-points changed 15 polarisations by 0.3% at most.", "Another quasi-random arrangement of the dopants changed 48 uniform barriers by 11% on average, and 37 meV per formula unit at most."], "starting_state": {"r²SCAN+rVV10": {"a_b_c_A": [5.228, 5.026, 5.146], "angles_deg": [89.7, 89.9, 90.0], "volume_per_cation_site_A3": 33.8, "by_element": {"Y": {"coordination": 6.4, "bond_A": 2.252, "bader_charge_e": 2.23}, "Zr": {"coordination": 6.7, "bond_A": 2.137, "bader_charge_e": 2.69}, "O": {"coordination": 3.4, "bond_A": 2.14, "bader_charge_e": -1.35}}, "mean_anion_shifts_from_fluorite_A": {"tetragonal_along_a": 0.337, "polar_along_c": 0.276, "antipolar_along_c": 0.269}, "mean_stress_in_the_plane_GPa": -4.5}, "gap_eV": {"r²SCAN+rVV10": 3.74, "HSE06": 4.85}}, "uniform_reversal": {"by the tetragonal structure": {"motion": "The threefold oxygens go back through their fluorite sites, and the same layers end polar.", "barrier_meV_per_formula_unit": {"r²SCAN+rVV10": 31.8, "r²SCAN": 31.7, "PBEsol": 30.3, "HSE06": 30.7}, "polarisation_uC_per_cm2": {"r²SCAN+rVV10": 50.8, "r²SCAN": 49.3, "PBEsol": 51.5, "LDA": 52.1}, "steepest_slope_as_a_field_there_and_back_MV_per_cm": {"r²SCAN+rVV10": [7.5, 5.3], "r²SCAN": [7.5, 5.3], "PBEsol": [7.3, 5.2], "LDA": [7.9, 7.5]}, "reversed_state's_energy_meV_per_formula_unit": {"r²SCAN+rVV10": 15.4, "r²SCAN": 15.2, "PBEsol": 14.0, "LDA": 13.8}, "r²SCAN+rVV10": {"tetragonal_minimum": "yes", "anions'_mean_travel_against_the_cations_A": 0.541, "effective_charge_of_an_anion_over_that_travel_e": -2.01, "images": {"charge_switched_uC_per_cm2": [0.0, 6.6, 14.5, 24.9, 30.8, 39.2, 50.1, 61.3, 71.1, 79.5, 87.7, 94.9, 101.6], "energy_meV_per_formula_unit": [0.0, 5.2, 17.4, 25.4, 22.9, 14.2, 7.3, 15.2, 27.0, 31.6, 27.4, 19.5, 15.4], "largest_force_left_eV_per_A": 0.04}}, "top": {"r²SCAN+rVV10": {"a_b_c_A": [5.228, 5.026, 5.145], "angles_deg": [90.7, 90.0, 90.0], "volume_per_cation_site_A3": 33.79, "by_element": {"Y": {"coordination": 6.7, "bond_A": 2.257, "bader_charge_e": 2.24}, "Zr": {"coordination": 6.5, "bond_A": 2.134, "bader_charge_e": 2.69}, "O": {"coordination": 3.3, "bond_A": 2.14, "bader_charge_e": -1.35}}, "mean_anion_shifts_from_fluorite_A": {"tetragonal_along_a": 0.286, "polar_along_c": -0.141, "antipolar_along_c": -0.117}, "mean_stress_in_the_plane_GPa": -4.5}, "gap_eV": {"r²SCAN+rVV10": 4.08, "HSE06": 5.18}}}, "with the layers changing roles": {"motion": "The spacer layers turn polar as the polar ones turn into spacers. Halfway is the Pbcn structure, or the tetragonal one where the antipolar shift vanishes.", "barrier_meV_per_formula_unit": {"r²SCAN+rVV10": 35.6, "r²SCAN": 34.9, "PBEsol": 34.1, "HSE06": 33.7}, "polarisation_uC_per_cm2": {"r²SCAN+rVV10": 50.4, "r²SCAN": 48.8, "PBEsol": 50.9, "LDA": 51.7}, "steepest_slope_as_a_field_there_and_back_MV_per_cm": {"r²SCAN": [7.6, 5.2], "PBEsol": [7.3, 5.0], "LDA": [8.4, 6.8]}, "reversed_state's_energy_meV_per_formula_unit": {"r²SCAN+rVV10": 19.6, "r²SCAN": 19.0, "PBEsol": 19.5, "LDA": 20.3}, "no_field": "In r²SCAN+rVV10 the band takes another way, or is too irregular for one.", "antipolar_shift_near_halfway_A": {"r²SCAN+rVV10": 0.04, "r²SCAN": 0.03, "PBEsol": 0.01, "LDA": 0.01}, "r²SCAN+rVV10": {"anions'_mean_travel_against_the_cations_A": 0.537, "effective_charge_of_an_anion_over_that_travel_e": -2.01, "images": {"charge_switched_uC_per_cm2": [0.0, 8.6, 16.5, 23.0, 27.2, 28.9, 25.9, 21.6, 20.0, 24.0, 31.1, 41.7, 59.0, 70.6, 79.3, 91.6, 100.9], "energy_meV_per_formula_unit": [0.0, 7.9, 20.1, 25.8, 26.3, 25.9, 26.4, 25.1, 24.0, 26.2, 24.7, 15.5, 16.5, 30.7, 35.6, 26.8, 19.6], "largest_force_left_eV_per_A": 0.03}}, "top": {"r²SCAN+rVV10": {"a_b_c_A": [5.228, 5.026, 5.145], "angles_deg": [90.3, 90.7, 90.0], "volume_per_cation_site_A3": 33.79, "by_element": {"Y": {"coordination": 6.7, "bond_A": 2.26, "bader_charge_e": 2.24}, "Zr": {"coordination": 6.4, "bond_A": 2.131, "bader_charge_e": 2.69}, "O": {"coordination": 3.3, "bond_A": 2.138, "bader_charge_e": -1.35}}, "mean_anion_shifts_from_fluorite_A": {"tetragonal_along_a": 0.288, "polar_along_c": -0.139, "antipolar_along_c": 0.129}, "mean_stress_in_the_plane_GPa": -4.9}, "gap_eV": {"r²SCAN+rVV10": 4.01, "HSE06": 5.11}}}, "across the cation planes": {"motion": "The threefold oxygens go on through a plane of cations, by the Pbcm structure. That moves charge the opposite way to the other two routes.", "barrier_meV_per_formula_unit": {"r²SCAN+rVV10": 132.6, "r²SCAN": 142.3, "PBEsol": 136.1, "LDA": 136.1, "HSE06": 161.3}, "polarisation_uC_per_cm2": {"r²SCAN+rVV10": 66.0, "r²SCAN": 67.0, "PBEsol": 66.1, "LDA": 67.3}, "steepest_slope_as_a_field_there_and_back_MV_per_cm": {"r²SCAN+rVV10": [15.5, 14.4], "r²SCAN": [15.9, 15.3], "PBEsol": [16.0, 15.2], "LDA": [17.3, 16.4]}, "reversed_state's_energy_meV_per_formula_unit": {"r²SCAN+rVV10": 2.3, "r²SCAN": 2.4, "PBEsol": 2.1, "LDA": 2.0}, "r²SCAN+rVV10": {"anions'_mean_travel_against_the_cations_A": 0.714, "effective_charge_of_an_anion_over_that_travel_e": -1.98, "images": {"charge_switched_uC_per_cm2": [0.0, 7.7, 17.4, 30.7, 47.2, 65.2, 83.9, 100.5, 114.0, 124.2, 132.1], "energy_meV_per_formula_unit": [0.0, 6.9, 32.9, 75.0, 115.6, 132.5, 115.0, 74.5, 33.7, 9.2, 2.3], "largest_force_left_eV_per_A": 0.04}}, "top": {"r²SCAN+rVV10": {"a_b_c_A": [5.228, 5.026, 5.059], "angles_deg": [90.6, 89.9, 90.0], "volume_per_cation_site_A3": 33.23, "by_element": {"Y": {"coordination": 6.0, "bond_A": 2.256, "bader_charge_e": 2.23}, "Zr": {"coordination": 6.0, "bond_A": 2.117, "bader_charge_e": 2.67}, "O": {"coordination": 3.1, "bond_A": 2.11, "bader_charge_e": -1.34}}, "mean_anion_shifts_from_fluorite_A": {"tetragonal_along_a": 0.358, "polar_along_c": 0.618, "antipolar_along_c": 0.618}, "mean_stress_in_the_plane_GPa": -3.6}, "gap_eV": {"r²SCAN+rVV10": 3.66, "HSE06": 4.72}}}}, "easiest_uniform_route": {"r²SCAN+rVV10": "by the tetragonal structure", "r²SCAN": "by the tetragonal structure", "PBEsol": "by the tetragonal structure", "HSE06": "by the tetragonal structure"}, "lowest_free_path_found": {"search": "PET-MAD relaxed 14 paths, towards 3 reversed states. The one that was kept, by its r²SCAN+rVV10 top, began as the route by the tetragonal structure, taken as a moving front. It has 2 high summits in PET-MAD, of which r²SCAN+rVV10 refined 1.", "barrier_meV_per_formula_unit": {"r²SCAN+rVV10": 26.7, "r²SCAN": 27.3, "PBEsol": 25.5, "LDA": 20.2, "HSE06": 26.5}, "r²SCAN+rVV10": {"barrier_eV_per_cell": 0.85, "barrier_over_the_lowest_uniform_one": 0.84, "rows_of_oxygen_at_the_top": {"under a fifth of the way": 0, "on their way": 4, "over four fifths of the way": 4}}, "top": {"r²SCAN+rVV10": {"a_b_c_A": [5.228, 5.026, 5.146], "angles_deg": [91.1, 90.0, 90.0], "volume_per_cation_site_A3": 33.79, "by_element": {"Y": {"coordination": 6.8, "bond_A": 2.266, "bader_charge_e": 2.24}, "Zr": {"coordination": 6.5, "bond_A": 2.135, "bader_charge_e": 2.69}, "O": {"coordination": 3.3, "bond_A": 2.142, "bader_charge_e": -1.35}}, "mean_anion_shifts_from_fluorite_A": {"tetragonal_along_a": 0.288, "polar_along_c": -0.15, "antipolar_along_c": -0.123}, "mean_stress_in_the_plane_GPa": -4.2}, "gap_eV": {"r²SCAN+rVV10": 4.14, "HSE06": 5.24}}}, "changes": {"from": "ZrO2 with Y on 6.25% of the cation sites and compensating vacancies on 1.56% of the O sites, as a (001) film at 0% biaxial strain", "the barrier to uniform reversal by the tetragonal structure, in meV per formula unit": {"r²SCAN+rVV10": -0.1, "r²SCAN": 0.0, "PBEsol": -1.1, "HSE06": -0.7, "methods_agree_on_the_sign": "too close to tell"}, "the barrier to uniform reversal with the layers changing roles, in meV per formula unit": {"r²SCAN+rVV10": 1.5, "r²SCAN": 2.2, "PBEsol": 0.5, "LDA": -1.0, "HSE06": 1.3, "methods_agree_on_the_sign": "too close to tell"}, "the barrier to uniform reversal across the cation planes, in meV per formula unit": {"r²SCAN+rVV10": -3.1, "r²SCAN": -5.2, "PBEsol": -3.0, "LDA": -1.0, "HSE06": -6.3, "methods_agree_on_the_sign": "too close to tell"}, "the barrier on the lowest free path found, in meV per formula unit": {"r²SCAN+rVV10": -1.3, "r²SCAN": -0.8, "PBEsol": -2.2, "LDA": -3.5, "HSE06": -1.6, "methods_agree_on_the_sign": "too close to tell"}, "the polarisation that reverses by the tetragonal structure, in μC/cm²": {"r²SCAN+rVV10": 2.8, "r²SCAN": 3.1, "PBEsol": 2.7, "LDA": 1.9, "methods_agree_on_the_sign": "yes"}, "the polarisation that reverses across the cation planes, in μC/cm²": {"r²SCAN+rVV10": -0.6, "r²SCAN": -0.9, "PBEsol": -0.4, "LDA": 0.5, "methods_agree_on_the_sign": "no"}}, "r²SCAN+rVV10_structure_at_the_top_by_the_tetragonal_structure": {"cell_A": [[10.456, 0.0, 0.0], [0.0, 10.051, 0.0], [-0.007, -0.127, 10.29]], "fractional_positions": {"Y": "0.9903 0.0064 0.0260; 0.2511 0.5072 0.2798", "Zr": "0.9891 0.0071 0.5302; 0.0157 0.2448 0.2792; 0.0040 0.2524 0.7767; 0.9944 0.5086 0.0296; 0.9910 0.5040 0.5250; 0.0130 0.7512 0.2748; 0.0074 0.7461 0.7776; 0.2560 0.0028 0.2753; 0.2554 0.0015 0.7728; 0.2354 0.2375 0.0115; 0.2385 0.2439 0.5300; 0.2566 0.5074 0.7792; 0.2415 0.7499 0.0254; 0.2388 0.7419 0.5286; 0.4918 0.0054 0.0259; 0.4883 0.0050 0.5269; 0.5136 0.2404 0.2839; 0.5027 0.2497 0.7792; 0.5108 0.5110 0.0149; 0.4908 0.5062 0.5247; 0.5104 0.7422 0.2759; 0.5060 0.7514 0.7730; 0.7641 0.0084 0.2828; 0.7567 0.0083 0.7779; 0.7363 0.2465 0.0331; 0.7386 0.2445 0.5326; 0.7620 0.5057 0.2780; 0.7606 0.5095 0.7776; 0.7420 0.7541 0.0269; 0.7402 0.7456 0.5253", "O": "0.1448 0.1232 0.1505; 0.1078 0.1087 0.3975; 0.1396 0.1123 0.6472; 0.1124 0.1250 0.8941; 0.1108 0.3696 0.1312; 0.1588 0.3534 0.3892; 0.0820 0.3575 0.6274; 0.1577 0.3649 0.8763; 0.1409 0.6237 0.1406; 0.1049 0.6192 0.4018; 0.1423 0.6109 0.6493; 0.1086 0.6176 0.8969; 0.0985 0.8641 0.1373; 0.1741 0.8557 0.3770; 0.0823 0.8565 0.6251; 0.1596 0.8617 0.8777; 0.3898 0.1568 0.1430; 0.3581 0.1357 0.4011; 0.3903 0.1336 0.6522; 0.3561 0.1265 0.8958; 0.4173 0.3912 0.3692; 0.3372 0.3878 0.6335; 0.3984 0.3777 0.9071; 0.3975 0.6146 0.1467; 0.3655 0.6444 0.4068; 0.3914 0.6318 0.6532; 0.3621 0.6324 0.8995; 0.3389 0.8974 0.1214; 0.4232 0.9001 0.3649; 0.3357 0.8897 0.6235; 0.4090 0.8892 0.8749; 0.6393 0.1104 0.1521; 0.6123 0.1101 0.4049; 0.6372 0.1170 0.6539; 0.6024 0.1267 0.9028; 0.5749 0.3598 0.1304; 0.6710 0.3529 0.3753; 0.5819 0.3584 0.6285; 0.6545 0.3746 0.8851; 0.6506 0.6152 0.1438; 0.6089 0.6085 0.3945; 0.6422 0.6136 0.6449; 0.6120 0.6264 0.8920; 0.5788 0.8523 0.1206; 0.6698 0.8513 0.3691; 0.5825 0.8578 0.6233; 0.6565 0.8719 0.8820; 0.8841 0.1473 0.1576; 0.8616 0.1400 0.4062; 0.8895 0.1381 0.6523; 0.8506 0.1446 0.8984; 0.8370 0.3981 0.1192; 0.9183 0.3977 0.3683; 0.8341 0.3940 0.6257; 0.9130 0.3990 0.8738; 0.8966 0.6376 0.1518; 0.8574 0.6367 0.4015; 0.8916 0.6377 0.6500; 0.8590 0.6384 0.9023; 0.8336 0.8920 0.1309; 0.9205 0.8981 0.3725; 0.8277 0.9005 0.6155; 0.9047 0.8910 0.8629"}}, "run_times": ["tighter r²SCAN+rVV10 relaxations of the phases in our DFT code, 6 runs (95 atoms): 58 to 141 s each on 8 vCPUs (AMD EPYC, Intel Xeon).", "one route's r²SCAN+rVV10 relaxations and elastic bands in our DFT code, with starts and steps from PET-MAD, 3 runs (95 atoms): 700 to 2,092 s each on 8 vCPUs (AMD EPYC, Intel Xeon).", "a search for paths with PET-MAD, and its r²SCAN+rVV10 saddles in our DFT code, 2 runs (95 atoms): 928 to 1,849 s each on 16 vCPUs (AMD EPYC, Intel Xeon).", "r²SCAN+rVV10 single points in our DFT code, with a search for lower electronic states and Bader charges (95 atoms): 3,690 s on 8 vCPUs (Intel Xeon).", "the phases, bands and saddle relaxed again in r²SCAN, in our DFT code, with steps from PET-MAD (95 atoms): 4,795 s on 8 vCPUs (Intel Xeon).", "tighter r²SCAN relaxations of the phases in our DFT code (95 atoms): 648 s on 8 vCPUs (Intel Xeon).", "r²SCAN single points in our DFT code, with a search for lower electronic states (95 atoms): 1,104 s on 8 vCPUs (Intel Xeon).", "the phases, bands and saddle relaxed again in PBEsol, in our DFT code, with steps from PET-MAD (95 atoms): 1,150 s on 8 vCPUs (AMD EPYC).", "tighter PBEsol relaxations of the phases in our DFT code (95 atoms): 210 s on 8 vCPUs (Intel Xeon).", "PBEsol single points in our DFT code, with a search for lower electronic states (95 atoms): 398 s on 8 vCPUs (Intel Xeon).", "the phases, bands and saddle relaxed again in LDA, in our DFT code, with steps from PET-MAD (95 atoms): 1,630 s on 8 vCPUs (AMD EPYC).", "tighter LDA relaxations of the phases in our DFT code (95 atoms): 468 s on 8 vCPUs (Intel Xeon).", "LDA single points in our DFT code, with a search for lower electronic states (95 atoms): 236 s on 8 vCPUs (Intel Xeon).", "HSE06 single points in our DFT code, with a search for lower electronic states (95 atoms): 2,280 s on 16 vCPUs (Intel Xeon).", "r²SCAN+rVV10 single points in our DFT code, with a search for lower electronic states and Berry phases (95 atoms): 3,144 s on 8 vCPUs (Intel Xeon).", "r²SCAN single points in our DFT code, with a search for lower electronic states and Berry phases (95 atoms): 2,855 s on 8 vCPUs (Intel Xeon).", "PBEsol single points in our DFT code, with a search for lower electronic states and Berry phases (95 atoms): 603 s on 8 vCPUs (Intel Xeon).", "LDA single points in our DFT code, with a search for lower electronic states and Berry phases (95 atoms): 1,118 s on 8 vCPUs (Intel Xeon)."]}